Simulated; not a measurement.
{"formula": "YN", "space_group": "Fm-3m", "property": "phonon spectrum", "method": {"name": "harmonic phonons by finite displacements in r²SCAN", "program": "The DFT code for the forces and phonopy 4.13 for the interpolation, with our own scripts for the force constants and sums", "known_error": "In our tests of r²SCAN on insulators without moments, the highest optical frequency at Γ, without any longitudinal shift, was typically 1.3% from the measured one (91 crystals) and the entropy at 298 K 1.2% (62), with nine in ten within about 6 and 4%, but one soft polar mode was 30% too low."}, "notes": ["In our runs in r²SCAN the transverse optical mode of such rare-earth nitrides was soft, and imaginary in LaN, NdN and SmN, whose measured structures are cubic. Other calculations also find cubic LaN unstable at 0 K, but stable at 500 K (Chen et al., arXiv:2104.12879). So the real mode may be much stiffer at room temperature, and any value that rests on it is doubtful.", "The force constants are from frozen waves at 16 distinct wavevectors, on a superlattice that is at least 20 Å across.", "The LO–TO splitting is from Born charges and ε∞ found by perturbation theory with r²SCAN.", "The optical frequencies at Γ are without the shift of the longitudinal modes.", "The sums over the modes are given whether or not the crystal survives to each temperature, and leave out anharmonicity and thermal expansion.", "An instability between the calculated wavevectors could be missed, as could a weak one to a uniform strain.", "The Debye temperature is that of a Debye spectrum with the same mean frequency, and can lie far from the usual one, which rests on the sound waves.", "The dispersion's lines are in the reciprocal axes of the conventional cell, and run from Γ up to the wave that doubles the primitive cell. A point with * is interpolated, which is least sure for the lowest branches, and can make a real mode imaginary. At ζ = 0 the longitudinal modes have their shift for that direction."], "values": {"has_imaginary_modes": false, "highest_frequency_cm-1": 576, "optical_frequencies_at_gamma_cm-1": [197, 197, 197], "highest_longitudinal_frequency_at_gamma_cm-1": 553, "frequencies_at_zone_boundary_cm-1": {"L": [137, 137, 311, 380, 380, 569], "X": [166, 166, 230, 302, 302, 456]}, "dispersion_cm-1": {"(ζ, 0, 0)": {"ζ = 0": [0, 0, 0, 197, 197, 553], "ζ = 1/4*": [74, 74, 119, 237, 237, 562], "ζ = 1/2*": [126, 126, 194, 279, 279, 540], "ζ = 3/4*": [157, 157, 223, 298, 298, 492], "ζ = 1": [166, 166, 230, 302, 302, 456]}, "(ζ, ζ, 0)": {"ζ = 0": [0, 0, 0, 197, 197, 553], "ζ = 1/4*": [86, 103, 168, 275, 304, 566], "ζ = 1/2*": [134, 175, 255, 364, 381, 544], "ζ = 3/4*": [160, 218, 227, 351, 430, 452], "ζ = 1": [166, 166, 230, 302, 302, 456]}, "(ζ, ζ, ζ)": {"ζ = 0": [0, 0, 0, 197, 197, 553], "ζ = 1/8*": [62, 62, 112, 245, 245, 562], "ζ = 1/4*": [104, 104, 210, 319, 319, 575], "ζ = 3/8*": [129, 129, 284, 364, 364, 571], "ζ = 1/2": [137, 137, 311, 380, 380, 569]}}, "density_of_states": {"bin_width_cm-1": 40, "percent_of_modes": [0, 1, 4, 15, 13, 8, 8, 6, 9, 15, 3, 3, 4, 6, 3]}, "mean_frequency_cm-1": 296, "mean_frequency_by_element_cm-1": {"Y": 187, "N": 405}, "debye_temperature_of_the_mean_frequency_K": 568, "widest_gap_cm-1": 0, "zero_point_energy_meV_per_atom": 55.0, "vibrational_free_energy_meV_per_atom": {"50 K": 55, "100 K": 54, "200 K": 44, "298 K": 26, "600 K": -67, "1000 K": -248}, "vibrational_entropy_J_per_K_mol_atoms": {"50 K": 0.8, "100 K": 4.6, "200 K": 13.7, "298 K": 21.3, "600 K": 37.0, "1000 K": 49.4}, "isochoric_heat_capacity_J_per_K_mol_atoms": {"50 K": 2.6, "100 K": 8.9, "200 K": 17.2, "298 K": 20.7, "600 K": 23.7, "1000 K": 24.5}, "isochoric_specific_heat_at_298_K_J_per_g_K": 0.402, "mean_on_site_force_constant_N_per_m": {"Y": 206, "N": 142}, "rms_displacement_along_one_axis_at_298_K_Å": {"Y": 0.059, "N": 0.07}, "rms_displacement_along_one_axis_at_0_K_Å": {"Y": 0.034, "N": 0.056}}, "measured": ["Measured: heat capacity 39.3 J/(mol K) (298 K).", "Measured: heat capacity 39.3 J/(mol K), or 19.6 J/(K·mol of atoms) (298 K).", "Measured: standard entropy 37.7 J/(mol K), or 18.9 J/(K·mol of atoms) (298 K).", "Measured: standard entropy 37.7 J/(mol K) (298 K).", "Measured: standard entropy 18.9 J/(K·mol of atoms) (298 K)."], "structure": {"cell": {"a": 4.896}, "sites": [["Y", "4a", 0, 0, 0], ["N", "4b", 0.5, 0.5, 0.5]], "relaxed_in": "r²SCAN", "starting_structure": "a measured one from the Crystallography Open Database"}, "ground_state": {"method": "r²SCAN", "program": "dft", "energy_above_hull_meV_per_atom": 0, "magnetic_order": "none"}, "notes_on_the_results": {"notes": ["The zone's boundary is listed only where a wave doubles the cell. The softest mode there has 100% of its kinetic energy on Y, and moves the atoms mostly across the wavevector. Y moves furthest.", "The spectrum has no gap wider than 6 cm⁻¹.", "The remaining notes are on the crystal's structure and ground state.", "At its size, the gap in r²SCAN is typically 20 to 40% too narrow, by our tests, and can be under half the real one."]}, "run_times": {"this_property": ["r²SCAN single point, 12 runs: from 3 s (2 atoms, 12×12×12 k-mesh) to 49 s (6 atoms, 576 k-points) on 4 vCPUs (Intel Xeon), summing to 6.0 min.", "r²SCAN single point, 16 runs (12 atoms, 288 k-points): 8 to 42 s each on 16 vCPUs, summing to 4.2 min.", "r²SCAN DFPT permittivity and Born charges with their ground state (2 atoms, 9×9×9 k-mesh, 12×12×12 k-mesh for the field's response in a reduced basis): 17 s on 4 vCPUs (AMD EPYC).", "phonopy, phonon spectrum and thermal properties from given force constants (2 atoms): 4 s on 4 vCPUs (AMD EPYC).", "phonopy, phonon density of states from given force constants (2 atoms): 4 s on 4 vCPUs (AMD EPYC).", "phonopy, phonon dispersion from given force constants (2 atoms): 4 s on 4 vCPUs (AMD EPYC).", "Together these used 93 vCPU-minutes."]}}